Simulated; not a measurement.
{"formula": "Cd3Te2Se", "space_group": "Cc", "property": "point defect", "of": {"defect": "V on Cd's site", "site": ["Cd", "4a", 0, 0.0756, 0]}, "method": {"name": "HSE06 supercell at one k-point, with the atoms held where r²SCAN+rVV10 left them after a search in PBEsol, and corrected for its size", "program": "VASP 6.6.1, with our DFT code for the band gap and the permittivities, and pydefect 0.10.1 for the correction", "known_error": "Twelve levels of V to Ni in five semiconductors, none an oxide or halide, lay 0.2 eV too near the valence band on average and up to 0.75."}, "notes": ["Where V has a partly filled d or f shell, its levels are less sure, since its structures and spins come from semilocal functionals, and a hybrid too can misplace such a shell.", "Only the nearest neighbours are listed, so longer bonds may be left out.", "The remaining notes are on the crystal's structure and ground state.", "Without spin–orbit coupling, a narrow gap in r²SCAN+rVV10 of a compound of Sb, Te, Hg or Tl can be too wide as well as too narrow.", "With spin–orbit coupling a gap in r²SCAN+rVV10 is usually too narrow, so it needn't be nearer the real one than the gap without."], "caution": "Some of these results are doubtful; see the notes after them.", "values": {"host_band_gap_eV": 1.47, "stable_charges": [1, 0], "transition_levels": [{"charges": "+1/0", "above_valence_band_eV": 0.71, "below_conduction_band_eV": 0.75}]}, "structure": {"cell": {"a": 7.808, "b": 13.531, "c": 7.801, "beta": 109.37}, "sites": [["Cd", "4a", 0, 0.0756, 0], ["Cd", "4a", 0.0038, 0.2404, 0.5182], ["Cd", "4a", 0.0236, 0.4164, 0.0196], ["Te", "4a", 0.3831, 0.0846, 0.1373], ["Te", "4a", 0.3844, 0.2533, 0.6368], ["Se", "4a", 0.3839, 0.42, 0.138]], "relaxed_in": "r²SCAN+rVV10", "starting_structure": "a calculated one from the Alexandria database"}, "ground_state": {"method": "r²SCAN+rVV10", "program": "our DFT code", "energy_above_hull_meV_per_atom": 7, "magnetic_order": "none"}, "notes_on_the_results": {"notes": ["Charges from +3 to −1 were calculated, in a supercell of 48 atoms whose images lie 11.9 Å apart. There, at one mean-value k-point, away from Γ, VASP relaxed 29 defect structures with PBEsol, and then, with r²SCAN+rVV10, the best at each charge that the defect held. A relaxation stops, often at its first step in the second functional, once it is predicted to gain under 4 meV more in the first or 8 meV in the second, and that gain is counted. One that runs out of steps may have up to 50 meV left. The size correction (after Kumagai and Oba) uses a static permittivity of 10.4. Of three sites it is on the one that is lowest at a charge of +3, by 0.01 and 0.05 eV in PBEsol. Its other charges were started only there, and on another site its levels may differ.", "VASP then ran HSE06 on two of the defect's structures and on the perfect cell, with the atoms held. Those are the states that were stable in r²SCAN or might become so, with any other spin that lay lowest in PBEsol but that neither of the two could hold, and the hybrid hasn't tested any other charge. The valence-band top is the perfect cell's highest level, moved by r²SCAN's step from its k-point to the true top, and the gap of 1.5 eV is HSE06's by our DFT code. These values leave out spin–orbit coupling, which narrows the ground state's gap by 0.21 eV.", "As the Fermi level rises through the gap, the defect's charge goes from +1 to 0. (+1/0) lies 0.71 eV above the valence-band top and 0.75 eV below the conduction-band bottom. No negative state was found to be stable in the gap.", "Counting from the valence-band top, the study from r²SCAN+rVV10's energies, in the same gap, has (+1/0) at 0.91 eV.", "At a charge of +1, with two unpaired electrons and 90% of the atoms' spin on one V, it has 2 Se at 2.45 Å and 2 Te at 2.66 Å, where Cd had 2 Se at 2.66 Å and 2 Te at 2.82 Å. At a charge of 0, with three unpaired electrons and 94% of the atoms' spin on one V, it has 2 Se at 2.54 Å and 2 Te at 2.75 Å, where Cd had 2 Se at 2.66 Å and 2 Te at 2.82 Å."]}, "run_times": {"this_property": ["Our DFT code, r²SCAN single point, 2 runs (12 atoms): 49 s (3×3×3 k-mesh) and 52 s (108 k-points) on 4 vCPUs.", "Our DFT code, r²SCAN single point with band energies, 2 runs (12 atoms, 3×3×3 k-mesh): 15 s (bands at 5 k-points) and 65 s (bands at 80 k-points) on 4 vCPUs.", "Our DFT code, HSE06 single point (12 atoms, 36 k-points): 3.1 min on 16 vCPUs (AMD EPYC).", "Our DFT code, r²SCAN single point with band energies (12 atoms, 60 k-points, bands at 4 k-points): 60 s on 4 vCPUs (Intel Xeon Platinum 8259CL).", "Our DFT code, r²SCAN DFPT Γ-point phonons, permittivity and Born charges with their ground state (12 atoms, 4×4×4 k-mesh, 6×6×6 k-mesh for the density and further k-points of its own for the field's response): 17 s on one H100 GPU.", "pydefect, finite-size charge corrections, 30 runs: 2 to 3 s each on 4 vCPUs, summing to 64 s.", "Its runs, timed or not, include those on the perfect crystal, and the semilocal search for the defect's structures."]}}